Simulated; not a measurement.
{"formula": "HfZrO4", "space_group": "P-1", "property": "a dopant's or impurity's charge states, levels and formation energy", "of": {"defect": "Pd on Hf's site"}, "series": ["Guests on Hf's site in HfZrO4 (P-1)", "Pd on Hf's site in different crystals"], "results": {"r²SCAN": {"method": {"name": "r²SCAN supercell at one k-point, searched from several starting structures in PBEsol, corrected for its size, and set against HSE06's band edges, with the energies of the states that are stable or nearly so from a larger supercell of 144 atoms", "program": "VASP 6.6.1 for the supercells and the alignment of the band edges, and our DFT code for the host's permittivities, gap in HSE06 and competing phases, with our own scripts for the search, the relaxations and the size correction", "known_error": "As it's run here, against 33 measured levels of 4d and 5d metals on a site (21 in Si or Ge), this method was 0.18 eV off on average, or 14% of the gap (35% at worst), and mostly too high, where guessing mid-gap is 26% off. Any that it didn't find in the gap (5) count as at its edge. That passed our mark. The tests of the method as it's run here weren't blind: the calculation, and our rules for which values count, were refined after results on those cases had been seen, though nothing was fitted to them. Formation energies were checked only for 8 interstitial 3d metals in Si, and were 0.43 eV (16%) from measured ones on average, and mostly too low.", "formation_energies": "They are VASP's, all lowered by 0.20 eV, which is our DFT code's difference from it on single points at a charge of −2, each with its own elements. That is because VASP's PAW files here are lighter."}, "values": {"host_band_gap_in_HSE06_eV": 5.38, "stable_charges": [0, -1, -2, -3, -4], "further_charges_may_be_stable": true, "transition_levels": [{"charges": "0/-1", "above_valence_band_eV": 2.44, "below_conduction_band_eV": 2.94}, {"charges": "-1/-2", "above_valence_band_eV": 2.54, "below_conduction_band_eV": 2.84}, {"charges": "-2/-3", "above_valence_band_eV": 4.25, "below_conduction_band_eV": 1.13}, {"charges": "-3/-4", "above_valence_band_eV": 4.87, "below_conduction_band_eV": 0.51}], "formation_energy_with_fermi_level_at_valence_band_top_eV": {"0": 2.01, "-1": 4.45, "-2": 6.99, "-3": 11.24, "-4": 16.11}, "formation_energy_with_fermi_level_in_mid_gap_eV": 1.61, "growth_for_these_energies": {"favours_the_defect": "most", "chemical_potentials_from_elements_at_0_K_eV": {"Pd": -0.08, "Hf": -9.21}, "in_equilibrium_with": ["O₂ gas at 1000 K and 1 bar", "solid PdO from the Materials Project", "solid HfO₂ from the Materials Project"]}, "unpaired_electrons": {"0": 0, "-1": 1, "-2": 0, "-3": 1, "-4": 0}, "capture_of_a_carrier": {"charge_before": -1, "captures": "electron", "zero_phonon_line_eV": 2.84, "relaxation_energy_eV": 1.84, "mean_phonon_energy_meV": null, "huang_rhys_factor": null, "classical_barrier_to_nonradiative_capture_eV": null, "emission_peak_if_radiative_eV": 1.0, "emission_width_at_300_K_eV": null}}, "bader_charges": {"method": "Bader's partition of r²SCAN's density in our DFT code, on VASP's structures and spins, in units of e. They are usually much smaller than formal charges.", "by_the_cell's_charge": {"0": {"guest": 1.53, "atom_that_it_replaces": 2.73, "nearest_neighbours": [{"element": "O", "count": 6, "mean_charge": -1.17, "in_the_perfect_crystal": -1.35}]}, "−1": {"guest": 1.32, "atom_that_it_replaces": 2.73, "nearest_neighbours": [{"element": "O", "count": 6, "mean_charge": -1.23, "in_the_perfect_crystal": -1.35}]}, "−2": {"guest": 0.93, "atom_that_it_replaces": 2.73, "nearest_neighbours": [{"element": "O", "count": 4, "mean_charge": -1.24, "in_the_perfect_crystal": -1.35}]}, "−3": {"guest": 0.62, "atom_that_it_replaces": 2.73, "nearest_neighbours": [{"element": "O", "count": 4, "mean_charge": -1.28, "in_the_perfect_crystal": -1.35}]}, "−4": {"guest": 0.11, "atom_that_it_replaces": 2.73, "nearest_neighbours": [{"element": "O", "count": 3, "mean_charge": -1.24, "in_the_perfect_crystal": -1.33}]}}}, "second_code": {"method": "Our DFT code repeated the stable states in r²SCAN as single points on VASP's structures and spins, with its own PAW files and its own energies of the elements. It then searched each for a lower electronic state, with the spin free and the atoms held. The structures, the band edges, any change in a larger supercell and any hydrogen-like estimate are taken from the first calculation, so those aren't checked.", "levels_above_valence_band": {"(0/−1)": {"VASP_eV": 2.44, "dft_eV": 2.47, "difference_as_percent_of_the_gap": 0.5}, "(−1/−2)": {"VASP_eV": 2.54, "dft_eV": 2.55, "difference_as_percent_of_the_gap": 0.2}, "(−2/−3)": {"VASP_eV": 4.25, "dft_eV": 4.24, "difference_as_percent_of_the_gap": -0.2}, "(−3/−4)": {"VASP_eV": 4.87, "dft_eV": 4.86, "difference_as_percent_of_the_gap": 0.0}}, "formation_energy_from_the_elements_in_mid_gap": {"VASP_eV": 10.94, "dft_eV": 10.74, "difference_as_percent": -1.8}, "search_by_charge": {"0": "It found no state more than 0.05 eV lower.", "−1": "It found no state more than 0.05 eV lower.", "−2": "It found no state more than 0.05 eV lower.", "−3": "It found no state more than 0.05 eV lower.", "−4": "It found no state more than 0.05 eV lower."}}, "g0w0": {"method": "Our DFT code ran G₀W₀ from r²SCAN, without spin–orbit coupling, on the host's own cell, with a k-mesh of 3×3×3, and on the defect's closed shells, with the supercell's 72 sites and one k-point. A closed shell's quasiparticle gives the level with the atoms held, and our own code corrects that for the cell's size, taking its charge as a point. VASP's energy of the relaxation that follows is added where an electron leaves, and subtracted where one arrives. A level that takes several electrons at once is the mean of its steps. These levels weren't converged in the cell's size or checked against measurements, and a d or f level can depend strongly on the functional from which G₀W₀ starts.", "host's_gap_eV": 5.74, "levels": {"(0/−1)": {"r²SCAN's_level_as_percent_of_HSE06's_gap": 45, "G₀W₀'s_level_above_its_valence_band_eV": 2.41, "as_percent_of_its_gap": 42, "steps": [{"from_charge": 0, "to_charge": -1, "G₀W₀'s_level_with_the_atoms_held_eV": 3.5, "r²SCAN's_relaxation_energy_eV": 1.09}]}, "(−1/−2)": {"r²SCAN's_level_as_percent_of_HSE06's_gap": 47, "G₀W₀'s_level_above_its_valence_band_eV": 2.54, "as_percent_of_its_gap": 44, "steps": [{"from_charge": -2, "to_charge": -1, "G₀W₀'s_level_with_the_atoms_held_eV": 1.22, "r²SCAN's_relaxation_energy_eV": 1.32, "change_in_a_larger_supercell_eV": -0.01}]}, "(−2/−3)": {"r²SCAN's_level_as_percent_of_HSE06's_gap": 79, "G₀W₀'s_level_above_its_valence_band_eV": 4.37, "as_percent_of_its_gap": 76, "steps": [{"from_charge": -2, "to_charge": -3, "G₀W₀'s_level_with_the_atoms_held_eV": 5.39, "r²SCAN's_relaxation_energy_eV": 1.01, "change_in_a_larger_supercell_eV": -0.01}]}, "(−3/−4)": {"r²SCAN's_level_as_percent_of_HSE06's_gap": 90, "G₀W₀'s_level_above_its_valence_band_eV": 5.0, "as_percent_of_its_gap": 87, "steps": [{"from_charge": -4, "to_charge": -3, "G₀W₀'s_level_with_the_atoms_held_eV": 3.0, "change_in_a_larger_supercell_eV": 0.04}]}}}}, "HSE06": {"method": {"name": "HSE06 supercell at one k-point, with the atoms relaxed from where r²SCAN left them after a search in PBEsol, and corrected for its size, with r²SCAN's changes of energy in a larger supercell of 144 atoms", "program": "Our DFT code, after the semilocal runs in VASP 6.6.1, with our own scripts for the search, the relaxations and the size correction", "known_error": "As it's run here, against 33 measured levels of 4d and 5d metals on a site (21 in Si or Ge), this method was 0.12 eV off on average, or 10% of the gap (32% at worst), and mostly too high, where guessing mid-gap is 26% off. Any that it didn't find in the gap (6) count as at its edge. That passed our mark. The tests of the method as it's run here weren't blind: the calculation, and our rules for which values count, were refined after results on those cases had been seen, though nothing was fitted to them."}, "values": {"host_band_gap_eV": 5.45, "stable_charges": [0, -1, -2, -3, -4], "further_charges_may_be_stable": true, "transition_levels": [{"charges": "0/-1", "above_valence_band_eV": 2.29, "below_conduction_band_eV": 3.16}, {"charges": "-1/-2", "above_valence_band_eV": 2.4, "below_conduction_band_eV": 3.05}, {"charges": "-2/-3", "above_valence_band_eV": 4.24, "below_conduction_band_eV": 1.21}, {"charges": "-3/-4", "above_valence_band_eV": 5.12, "below_conduction_band_eV": 0.33}], "capture_of_a_carrier": {"charge_before": -1, "captures": "electron", "zero_phonon_line_eV": 3.05, "relaxation_energy_eV": 1.91, "mean_phonon_energy_meV": null, "huang_rhys_factor": null, "classical_barrier_to_nonradiative_capture_eV": null, "emission_peak_if_radiative_eV": 1.14, "emission_width_at_300_K_eV": null}}}, "DD-RSH-CAM": {"method": {"name": "DD-RSH-CAM supercell at one k-point, with the atoms relaxed from where r²SCAN left them after a search in PBEsol, and corrected for its size, with r²SCAN's changes of energy in a larger supercell of 144 atoms", "program": "Our DFT code, after the semilocal runs in VASP 6.6.1, with our own scripts for the search, the relaxations and the size correction", "known_error": "As it's run here, against 31 measured levels of 4d and 5d metals on a site (21 in Si or Ge), this method was 0.17 eV off on average, or 13% of the gap (32% at worst), and mostly too high, where guessing mid-gap is 25% off. Any that it didn't find in the gap (6) count as at its edge. That passed our mark. It gave no value for 2 more. The tests of the method as it's run here weren't blind: the calculation, and our rules for which values count, were refined after results on those cases had been seen, though nothing was fitted to them."}, "values": {"host_band_gap_eV": 6.53, "stable_charges": [0, -1, -2, -3, -4], "further_charges_may_be_stable": true, "transition_levels": [{"charges": "0/-1", "above_valence_band_eV": 2.62, "below_conduction_band_eV": 3.91}, {"charges": "-1/-2", "above_valence_band_eV": 3.0, "below_conduction_band_eV": 3.53}, {"charges": "-2/-3", "above_valence_band_eV": 4.76, "below_conduction_band_eV": 1.77}, {"charges": "-3/-4", "above_valence_band_eV": 6.13, "below_conduction_band_eV": 0.4}], "capture_of_a_carrier": {"charge_before": -1, "captures": "electron", "zero_phonon_line_eV": 3.53, "relaxation_energy_eV": 1.93, "mean_phonon_energy_meV": null, "huang_rhys_factor": null, "classical_barrier_to_nonradiative_capture_eV": null, "emission_peak_if_radiative_eV": 1.6, "emission_width_at_300_K_eV": null}}}}, "formation_energy_from_the_elements_in_mid_gap": {"about": "The guest comes from its element at 0 K, and any atom that it replaces returns to its own, so no compound limits their chemical potentials. The Fermi level is in the middle of HSE06's gap, and each method has its own lowest charge there. The elements have r²SCAN's structures and magnetic orders in each method, but for weak moments and moves worth under 0.05 eV, and any change that r²SCAN found in a larger supercell is added in each. Unless it's noted otherwise, the r²SCAN and rev-vdW-DF2 values are VASP's, shifted by our DFT code's difference from it on single points in r²SCAN. The HSE06 value comes from the same code and supercells as its levels, with no dispersion forces. The rev-vdW-DF2 value comes from single points in VASP on r²SCAN's structures and spins, at each charge within 0.5 eV of the lowest in r²SCAN. HSE06's and rev-vdW-DF2's formation energies haven't been checked against measurements. HSE06's value rests on elemental Hf and Pd, and a hybrid is poorly suited to a metal with partly filled d bands.", "r²SCAN": {"program": "VASP, shifted towards our DFT code", "charge": -2, "energy_eV": 10.74}, "HSE06": {"program": "our DFT code", "charge": -2, "energy_eV": 10.45, "by_charge_with_fermi_level_at_valence_band_top_eV": {"0": 11.21, "−1": 13.5, "−2": 15.9, "−3": 20.14, "−4": 25.26}}, "rev-vdW-DF2": {"program": "VASP, shifted towards our DFT code", "charge": -2, "energy_eV": 10.24}, "agreement": {"on_the_sign": "they agree", "spread_eV": 0.5, "spread_as_percent_of_the_mean_size": 5}}, "explaining_quantities": {"about": "These are for the first supercell, and the charges that came out stable, except those whose energy is only an estimate. Each functional relaxes from the last one's structure, and stops once it's predicted to gain under 8 meV more (16 in r²SCAN, after its first step), so distances may be a few hundredths of an Å off its own minimum, or still the last one's. One k-point can split bonds that should be equal, by as much as 6% for a soft centre in a narrow gap, and so a splitting of that size doesn't show a real distortion. A guest's move off its site may be false too. Orbitals are Kohn–Sham ones at the supercell's one k-point, which misses the band edges, and count from that functional's own valence-band top with no correction for the cell's charge, so they aren't transition levels. The nearest atoms needn't all be bonded.", "host_band_edges_on_r²SCAN's_structure_with_the_mean_potentials_aligned": {"r²SCAN": {"valence_band_top_eV": 0.0, "conduction_band_bottom_eV": 4.29}, "HSE06": {"valence_band_top_eV": -0.7, "conduction_band_bottom_eV": 4.68}}, "host_static_permittivity_in_r²SCAN_principal_values": [15.5, 19.6, 21.4], "r²SCAN": {"moments_and_shares": "within VASP's atomic spheres", "nearest_atoms_of_the_replaced_atom_Å": {"O": [2.04, 2.05, 2.13, 2.14, 2.15, 2.23, 2.25]}, "by_charge": {"0": {"no_atom_moved_in_this_functional": true, "nearest_atoms_Å": {"O": [1.97, 2.04, 2.04, 2.1, 2.14, 2.87]}, "guest_off_its_site_Å": 0.29, "largest_move_of_a_host_atom_Å": 0.34, "the_cell's_moment_μB": 0, "highest_filled_orbital": {"eV": -0.02, "percent_on_the_guest": 2}, "lowest_empty_orbital": {"eV": 2.09, "percent_on_the_guest": 52}}, "-1": {"no_atom_moved_in_this_functional": true, "nearest_atoms_Å": {"O": [1.97, 2.0, 2.15, 2.18, 2.21, 2.23, 2.86]}, "guest_off_its_site_Å": 0.3, "largest_move_of_a_host_atom_Å": 0.32, "the_cell's_moment_μB": 1, "moment_on_the_guest_μB": 0.64, "highest_filled_orbital": {"eV": 1.37, "percent_on_the_guest": 52}, "lowest_empty_orbital": {"eV": 2.37, "percent_on_the_guest": 55}}, "-2": {"nearest_atoms_Å": {"O": [1.97, 2.01, 2.02, 2.05, 2.97, 3.01], "Zr": [2.91]}, "guest_off_its_site_Å": 0.79, "largest_move_of_a_host_atom_Å": 0.29, "the_cell's_moment_μB": 0, "highest_filled_orbital": {"eV": 1.08, "percent_on_the_guest": 78}, "lowest_empty_orbital": {"eV": 3.5, "percent_on_the_guest": 57}}, "-3": {"nearest_atoms_Å": {"O": [2.06, 2.09, 2.14, 2.25, 2.97, 3.0], "Zr": [2.88]}, "guest_off_its_site_Å": 0.79, "largest_move_of_a_host_atom_Å": 0.3, "the_cell's_moment_μB": 1, "moment_on_the_guest_μB": 0.73, "highest_filled_orbital": {"eV": 2.79, "percent_on_the_guest": 62}, "lowest_empty_orbital": {"eV": 4.26, "percent_on_the_guest": 59}}, "-4": {"nearest_atoms_Å": {"O": [2.05, 2.37, 2.58, 3.05], "Zr": [2.58], "Hf": [2.61]}, "guest_off_its_site_Å": 1.28, "largest_move_of_a_host_atom_Å": 0.91, "the_cell's_moment_μB": 0, "highest_filled_orbital": {"eV": 2.17, "percent_on_the_guest": 62}, "lowest_empty_orbital": {"eV": 4.52, "percent_on_the_guest": 1}}}}, "HSE06": {"moments_and_shares": "Hirshfeld's and Voronoi's, in our DFT code", "nearest_atoms_of_the_replaced_atom_Å": {"O": [2.05, 2.06, 2.14, 2.14, 2.16, 2.24, 2.25]}, "by_charge": {"0": {"nearest_atoms_Å": {"O": [1.93, 2.03, 2.04, 2.09, 2.14, 2.87]}, "guest_off_its_site_Å": 0.3, "largest_move_of_a_host_atom_Å": 0.34, "the_cell's_moment_μB": 0, "highest_filled_orbital": {"eV": -0.02, "percent_on_the_guest": 0}, "lowest_empty_orbital": {"eV": 3.36, "percent_on_the_guest": 45}}, "-1": {"nearest_atoms_Å": {"O": [1.97, 2.14, 2.18, 2.22, 2.24, 2.85]}, "guest_off_its_site_Å": 0.3, "largest_move_of_a_host_atom_Å": 0.32, "the_cell's_moment_μB": 1, "moment_on_the_guest_μB": 0.65, "highest_filled_orbital": {"eV": 1.13, "percent_on_the_guest": 39}, "lowest_empty_orbital": {"eV": 3.7, "percent_on_the_guest": 50}}, "-2": {"nearest_atoms_Å": {"O": [2.0, 2.01, 2.04, 2.97, 3.02], "Zr": [2.92]}, "guest_off_its_site_Å": 0.79, "largest_move_of_a_host_atom_Å": 0.28, "the_cell's_moment_μB": 0, "highest_filled_orbital": {"eV": 0.94, "percent_on_the_guest": 66}, "lowest_empty_orbital": {"eV": 5.0, "percent_on_the_guest": 48}}, "-3": {"nearest_atoms_Å": {"O": [2.07, 2.1, 2.15, 2.25, 2.97, 2.98], "Zr": [2.9]}, "guest_off_its_site_Å": 0.76, "largest_move_of_a_host_atom_Å": 0.3, "the_cell's_moment_μB": 1, "moment_on_the_guest_μB": 0.74, "highest_filled_orbital": {"eV": 2.69, "percent_on_the_guest": 54}, "lowest_empty_orbital": {"eV": 5.69, "percent_on_the_guest": 10}}, "-4": {"nearest_atoms_Å": {"O": [2.04, 2.4, 2.57, 3.06], "Zr": [2.59], "Hf": [2.62]}, "guest_off_its_site_Å": 1.26, "largest_move_of_a_host_atom_Å": 0.9, "the_cell's_moment_μB": 0, "highest_filled_orbital": {"eV": 2.5, "percent_on_the_guest": 54}, "lowest_empty_orbital": {"eV": 5.7, "percent_on_the_guest": 1}}}}, "DD-RSH-CAM": {"moments_and_shares": "Hirshfeld's and Voronoi's, in our DFT code", "nearest_atoms_of_the_replaced_atom_Å": {"O": [2.05, 2.06, 2.13, 2.14, 2.15, 2.26, 2.26]}, "by_charge": {"0": {"nearest_atoms_Å": {"O": [1.91, 1.93, 2.02, 2.03, 2.07, 2.14, 2.89]}, "guest_off_its_site_Å": 0.3, "largest_move_of_a_host_atom_Å": 0.36, "the_cell's_moment_μB": 0, "highest_filled_orbital": {"eV": -0.04, "percent_on_the_guest": 0}, "lowest_empty_orbital": {"eV": 4.55, "percent_on_the_guest": 46}}, "-1": {"nearest_atoms_Å": {"O": [2.12, 2.18, 2.22, 2.25, 2.87]}, "guest_off_its_site_Å": 0.3, "largest_move_of_a_host_atom_Å": 0.32, "the_cell's_moment_μB": 1, "moment_on_the_guest_μB": 0.71, "highest_filled_orbital": {"eV": 0.81, "percent_on_the_guest": 32}, "lowest_empty_orbital": {"eV": 4.78, "percent_on_the_guest": 50}}, "-2": {"nearest_atoms_Å": {"O": [2.0, 2.02, 2.03, 2.96, 3.05], "Zr": [2.94]}, "guest_off_its_site_Å": 0.8, "largest_move_of_a_host_atom_Å": 0.29, "the_cell's_moment_μB": 0, "highest_filled_orbital": {"eV": 0.79, "percent_on_the_guest": 62}, "lowest_empty_orbital": {"eV": 6.27, "percent_on_the_guest": 45}}, "-3": {"nearest_atoms_Å": {"O": [2.09, 2.12, 2.16, 2.27, 2.93, 2.95], "Zr": [2.98]}, "guest_off_its_site_Å": 0.71, "largest_move_of_a_host_atom_Å": 0.3, "the_cell's_moment_μB": 1, "moment_on_the_guest_μB": 0.8, "highest_filled_orbital": {"eV": 2.37, "percent_on_the_guest": 51}, "lowest_empty_orbital": {"eV": 6.79, "percent_on_the_guest": 0}}, "-4": {"nearest_atoms_Å": {"O": [2.04, 2.43, 2.58, 3.05], "Zr": [2.6], "Hf": [2.63]}, "guest_off_its_site_Å": 1.27, "largest_move_of_a_host_atom_Å": 0.89, "the_cell's_moment_μB": 0, "highest_filled_orbital": {"eV": 2.76, "percent_on_the_guest": 56}, "lowest_empty_orbital": {"eV": 6.76, "percent_on_the_guest": 1}}}}}, "structure": {"host": {"relaxed_in": "r²SCAN", "relaxed_by": "our DFT code", "cell": {"a": 5.133, "b": 5.204, "c": 5.312, "alpha": 89.89, "beta": 80.57, "gamma": 89.85}, "sites": [["Hf", "2i", 0.2229, 0.4587, 0.2084], ["Zr", "2i", 0.2246, 0.0427, 0.7095], ["O", "2i", 0.0505, 0.7554, 0.9784], ["O", "2i", 0.052, 0.7403, 0.4782], ["O", "2i", 0.4289, 0.167, 0.3435], ["O", "2i", 0.4318, 0.3345, 0.8447]], "starting_structure": "an ordered model of a disordered alloy, made by putting other elements into a structure from the Materials Project or the Crystallography Open Database and relaxing it with the learned potential PET-OMat"}, "defect_in_r²SCAN": {"supercell_vectors_Å": [[-6.006, 5.199, -5.218], [-6.042, -5.209, -5.214], [-3.35, 0.023, 10.493]], "the_16_nearest_atoms_from_the_guest_by_charge_Å": {"0": [["O", 1.71, 0.96, -0.05], ["O", 0.71, -0.78, -1.66], ["O", -1.11, 1.41, -0.97], ["O", 0.99, -1.53, 0.92], ["O", -1.62, -1.16, -0.67], ["O", -0.74, 1.18, 1.62], ["O", -1.39, -1.34, 2.12], ["Hf", 2.45, 0.33, -1.96], ["Zr", -0.54, -2.31, -2.34], ["Hf", -2.77, 0.34, -1.93], ["Zr", -2.27, 2.43, 0.71], ["O", 1.22, 1.8, -2.65], ["Zr", -2.29, -2.69, 0.73], ["O", -3.52, 1.0, -0.07], ["Zr", 0.31, -2.23, 2.88], ["O", 3.48, -1.21, -0.74]], "-1": [["O", 1.72, 0.95, -0.05], ["O", 0.72, -0.81, -1.68], ["O", -1.65, -1.18, -0.69], ["O", -0.75, 1.22, 1.64], ["O", 1.04, -1.68, 0.98], ["O", -1.27, 1.51, -1.02], ["O", -1.39, -1.35, 2.11], ["Hf", 2.43, 0.31, -1.95], ["Zr", -0.55, -2.3, -2.33], ["Hf", -2.76, 0.31, -1.92], ["Zr", -2.29, 2.42, 0.69], ["O", 1.2, 1.79, -2.65], ["Zr", -2.28, -2.69, 0.72], ["Zr", 0.34, -2.25, 2.86], ["O", -3.54, 0.96, -0.04], ["O", 3.48, -1.24, -0.73]], "-2": [["O", 0.87, -1.76, -0.11], ["O", -1.0, 1.57, 0.75], ["O", 1.52, 0.95, -0.93], ["O", -1.46, -1.06, 0.96], ["Zr", 0.21, -2.22, 1.87], ["O", 0.46, -0.7, -2.85], ["O", -1.52, 1.64, -2.01], ["O", -2.07, -1.27, -1.85], ["O", 1.41, -0.71, 2.63], ["Hf", -2.06, 0.43, 2.35], ["O", 1.92, 1.94, 1.64], ["Hf", 2.1, 0.35, -2.88], ["Zr", 0.18, 3.04, 1.9], ["Zr", -2.51, 2.55, -0.34], ["Zr", -2.48, -2.58, -0.34], ["Zr", 2.64, 2.54, -0.32]], "-3": [["O", 0.86, -1.87, -0.12], ["O", -1.05, 1.6, 0.84], ["O", 1.6, 0.99, -1.02], ["O", -1.6, -1.19, 1.03], ["Zr", 0.21, -2.21, 1.83], ["O", -1.51, 1.61, -1.99], ["O", 0.48, -0.72, -2.87], ["O", -2.06, -1.3, -1.85], ["O", 1.43, -0.74, 2.65], ["Hf", -2.05, 0.38, 2.34], ["O", 1.95, 1.92, 1.65], ["Zr", 0.18, 2.99, 1.9], ["Zr", -2.5, 2.52, -0.31], ["Hf", 2.12, 0.34, -2.88], ["Zr", -2.46, -2.6, -0.32], ["Zr", 2.66, 2.51, -0.32]], "-4": [["O", 0.66, -0.69, 1.71], ["O", -0.1, 0.49, -1.99], ["O", 1.23, 1.99, 0.37], ["Zr", -1.11, -1.31, -1.92], ["O", -2.51, -0.42, -0.42], ["Hf", 1.76, 1.28, -1.45], ["O", 3.03, -0.29, -0.23], ["Zr", 2.24, -1.76, 1.19], ["O", -1.84, 2.49, -0.53], ["O", -1.87, -0.32, 2.56], ["O", 0.67, -2.41, -2.18], ["O", -1.7, -2.87, -0.45], ["Zr", -2.76, -1.67, 1.17], ["O", 1.1, -3.32, 0.46], ["O", -1.33, 2.4, 2.31], ["Zr", -0.17, -1.29, 3.42]]}}}, "notes": {"on all the methods": ["Charges from 0 to −4 were calculated, in a supercell of 72 atoms whose images lie 9.5 Å apart. There, at one mean-value k-point, away from Γ, VASP relaxed 114 defect structures with PBEsol, and then, with r²SCAN, the best at each charge that the defect held. A relaxation stops, often at its first step in the second functional, once it is predicted to gain under 4 meV more in the first or 8 meV in the second (16 after its first step), and that gain is counted. One that runs out of steps may have up to 50 meV left. The size correction (after Kumagai and Oba) uses a static permittivity of 16 to 21 by axis. Of the structures in PBEsol, 52 began from random distortions, at charges of 0, −1, −2, −3 and −4. Where PBEsol left other forms near the best there, the lowest few were relaxed in r²SCAN too. Last, nine in PBEsol began from the best structure of a nearby charge. That stage found no clearly lower state that is counted.", "Only the nearest neighbours are listed, so longer bonds may be left out.", "Every value leaves out spin–orbit coupling, which in r²SCAN hardly changes the host's gap.", "The host was relaxed with its symmetry kept. On a coarser k-mesh that both codes took, VASP's gap with the supercell's PAW files differs from our DFT code's in HSE06 by −0.027 eV (−0.5%), and in DD-RSH-CAM by −0.047 eV (−0.7%). The conduction-band bottom is set by our DFT code's gap, so depths below it from VASP's cells would change by as much against VASP's own.", "DD-RSH-CAM's share of exact exchange comes from the electronic permittivity in r²SCAN, and wasn't made self-consistent. Fitted to the screening in the random-phase approximation on r²SCAN's bands, its inverse range is 1.49 Å⁻¹.", "The search can still miss a lower structure. In 91 settled defects of a random sample, twelve further random starting structures at each charge that they held lowered the least energy at some Fermi level by over 0.1 eV in 11, in r²SCAN's first supercell. The median of those falls was 0.4 eV (17% of the gap), and the largest 1.9 eV. Counting unstable charges too, 27 of 424 states fell by over 0.1 eV. This record's values include no such further random structures.", "To scale any error here, 0.1 eV is 1.9% of this crystal's gap in HSE06. The tests and other runs of ours that the methods' notes cite mostly used earlier builds of the programs."], "on r²SCAN": ["Aligned by the mean electrostatic potential, HSE06's valence-band top lies 0.70 eV below r²SCAN's, and its conduction-band bottom 0.39 eV above r²SCAN's, whose gap is 4.29 eV with the supercell's settings. Unless it is said below, a deep level stays put while those edges move, so its depth changes by that edge's shift.", "With r²SCAN, VASP also relaxed the states that are stable or nearly so in a larger supercell, of 144 atoms whose images lie 12.4 Å apart, and corrected them likewise. That changed their energies by +0.03 eV at 0, +0.03 eV at −1, +0.03 eV at −2, +0.02 eV at −3 and +0.06 eV at −4. The results include those changes, while the structures and the relaxation that follows a capture are the first cell's. Any other charge takes the change of the nearest one that was repeated. Counting from the valence-band top, the first cell alone gave (0/−1) at 2.43 eV; (−1/−2) at 2.55 eV; (−2/−3) at 4.27 eV; (−3/−4) at 4.83 eV.", "At a charge of −2, it has 4 O at 1.97 to 2.05 Å, where Hf had 7 O at 2.04 to 2.25 Å (of which 3 O are now 2.97 to 3.06 Å away), and lies 0.8 Å off the site. At a charge of −3, with one unpaired electron and 72% of the atoms' spin on one Pd, it has 4 O at 2.06 to 2.25 Å, where Hf had 7 O at 2.04 to 2.25 Å (of which 3 O are now 2.97 to 3.06 Å away), and lies 0.8 Å off the site. At a charge of −1, with one unpaired electron and 67% of the atoms' spin on one Pd, it has 6 O at 1.97 to 2.23 Å, where Hf had 7 O at 2.04 to 2.25 Å (of which 1 O is now 2.86 Å away), and lies 0.3 Å off the site.", "At a charge of −1 the defect can capture an electron from the conduction-band bottom, which frees 2.84 eV. The atoms then move, by 11.2 amu^½ Å in mass-weighted distance, and give 1.84 eV to phonons, so the emission peaks at 1.00 eV. Of that relaxation, 0.30 eV is the correction for the cell's size, mostly for the ions' polarisation beyond it. The motion and its forces are only those within the cell. Any error in HSE06's gap passes into these energies. So this capture's relaxation probably includes a step from one well to another, which one pair of parabolas doesn't describe, and no phonon energy, Huang–Rhys factor, barrier or width is given. This isn't the light of a transition within Pd's own d or f shells, which wasn't calculated. The electron is taken from its band's edge, though by this method it first traps itself in this crystal, by 0.17 eV, which would lower the zero-phonon line by as much. In our tests of an earlier version of this method in GaN, emission peaks were 0.15 to 0.9 eV too low, or 4 to 26% of its gap.", "Where Pd has a partly filled d or f shell, its levels are less sure, since r²SCAN misplaces such a shell. No run was made at a positive charge, since the search stops where PBEsol shows no level of the defect's own for more holes, so such a state isn't ruled out.", "O₂ is taken as no richer than at 1000 K and 1 bar, and all else is at 0 K. With the Fermi level less than 1.88 eV below the conduction-band bottom its energy is below zero, so it would form until it had pushed the Fermi level back.", "The charge −1 is stable by only 0.05 eV, which is within this method's error, so it may not be stable at all. HSE06 often makes so wide a gap too narrow, by a few tenths of an eV or, in the widest, by over 2 eV, so levels may lie further from one edge or both than is given, and one just inside the true gap may be missed. The edges' error also passes into the formation energies of charged states, and of those with a shallow or localised carrier.", "The chemical potentials rest on energies at 0 K in r²SCAN, by our DFT code, of the elements, the host and any competing phases, each relaxed within its symmetry and searched for lower magnetic states in small cells. Those phases were picked from lists of known and predicted crystals by earlier calculations and learned potentials' estimates, so one may have been missed. Unmeasured cells that seem to be only the host with a little of the guest weren't counted."], "on HSE06": ["Our DFT code then relaxed the perfect cell and five of the defect's structures in HSE06, on the same lattice. The perfect cell's atoms moved by up to 0.02 Å, which gained 0.10 eV, and the defect's structures were given the same moves beforehand. The valence-band top and the gap of 5.45 eV are HSE06's by our DFT code for the crystal's own cell, whose atoms were relaxed likewise, but on a k-mesh and with its symmetry kept. That widened the gap by 0.07 eV.", "At each structure's end our DFT code searched for a lower electronic state, with the net spin free. The atoms were held in that search, so it can miss a state that is lower only once they have moved. For the states that count it found none more than 0.03 eV lower.", "With r²SCAN, VASP also relaxed the states that are stable or nearly so in a larger supercell, of 144 atoms whose images lie 12.4 Å apart, and corrected them likewise. That changed their energies by +0.03 eV at 0, +0.03 eV at −1, +0.03 eV at −2, +0.02 eV at −3 and +0.06 eV at −4. HSE06 wasn't run in that cell, and its energies at those charges are given the same changes. Any other charge takes the change of the nearest one that was repeated.", "As the Fermi level rises through the gap, the defect's charge goes from 0 to −1, then −2, then −3, then −4. (0/−1) lies 2.29 eV above the valence-band top and 3.16 eV below the conduction-band bottom. (−1/−2) lies 2.40 eV above the valence-band top and 3.05 eV below the conduction-band bottom. (−2/−3) lies 4.24 eV above the valence-band top and 1.21 eV below the conduction-band bottom. (−3/−4) lies 5.12 eV above the valence-band top and 0.33 eV below the conduction-band bottom. No positive state was found to be stable in the gap.", "Counting from the valence-band top, the study from r²SCAN's energies, in HSE06's gap of 5.38 eV on r²SCAN's structure, has (0/−1) at 2.44 eV; (−1/−2) at 2.54 eV; (−2/−3) at 4.25 eV; (−3/−4) at 4.87 eV.", "At a charge of −3, with one unpaired electron and 73% of the atoms' spin on one Pd, it has 4 O at 2.07 to 2.25 Å, where Hf had 7 O at 2.05 to 2.25 Å (of which 3 O are now 2.97 to 3.05 Å away), and lies 0.8 Å off the site. At a charge of 0, it has 6 O at 1.93 to 2.14 Å, where Hf had 7 O at 2.05 to 2.25 Å (of which 1 O is now 2.87 Å away), and lies 0.3 Å off the site.", "The defect's own relaxation in HSE06 gained 0.03 eV at 0, 0.01 eV at −1, 0.02 eV at −2, 0.01 eV at −3 and 0.02 eV at −4.", "At a charge of −1 the defect can capture an electron from the conduction-band bottom, which frees 3.05 eV. The atoms then move, by 11.3 amu^½ Å in mass-weighted distance, and give 1.91 eV to phonons, so the emission peaks at 1.14 eV. Of that relaxation, 0.31 eV is the correction for the cell's size, mostly for the ions' polarisation beyond it. The motion and its forces are only those within the cell. Any error in HSE06's gap passes into these energies. So this capture's relaxation probably includes a step from one well to another, which one pair of parabolas doesn't describe, and no phonon energy, Huang–Rhys factor, barrier or width is given. This isn't the light of a transition within Pd's own d or f shells, which wasn't calculated. This hybrid's light, as it's calculated here, wasn't checked against measurement.", "Where Pd has a partly filled d or f shell, its levels are less sure, since its starting structures and spins come from semilocal functionals, and a hybrid too can misplace such a shell. No run was made at a positive charge, since the search stops where PBEsol shows no level of the defect's own for more holes, so such a state isn't ruled out.", "The charge −1 is stable by only 0.05 eV, which is within this method's error, so it may not be stable at all. HSE06 often makes so wide a gap too narrow, by a few tenths of an eV or, in the widest, by over 2 eV, so levels may lie further from one edge or both than is given, and one just inside the true gap may be missed."], "on DD-RSH-CAM": ["Our DFT code then relaxed the perfect cell and five of the defect's structures in DD-RSH-CAM, on the same lattice. The perfect cell's atoms moved by up to 0.06 Å, which gained 0.20 eV, and the defect's structures were given the same moves beforehand. The valence-band top and the gap of 6.53 eV are DD-RSH-CAM's by our DFT code for the crystal's own cell, whose atoms were relaxed likewise, but on a k-mesh and with its symmetry kept. That widened the gap by 0.14 eV. DD-RSH-CAM's share of exact exchange falls from 100% at short range to 21% at long range, which is the inverse of the crystal's electronic permittivity, and is half way between at 0.3 Å. Where a band edge is made of d levels whose shell isn't full, DD-RSH-CAM's gap can be far too wide: by 1 to 3 eV in the monoxides from MnO to NiO (Liu et al., 2020, J. Phys.: Condens. Matter 32, 015502). In our tests it is 0.7 eV too wide in TiO₂, whose shell is empty, and in LiCoO₂, whose cobalt has no moment, it is 6.5 eV where HSE06 gives 4.2.", "At each structure's end our DFT code searched for a lower electronic state, with the net spin free. The atoms were held in that search, so it can miss a state that is lower only once they have moved. For the states that count it found none more than 0.03 eV lower.", "With r²SCAN, VASP also relaxed the states that are stable or nearly so in a larger supercell, of 144 atoms whose images lie 12.4 Å apart, and corrected them likewise. That changed their energies by +0.03 eV at 0, +0.03 eV at −1, +0.03 eV at −2, +0.02 eV at −3 and +0.06 eV at −4. DD-RSH-CAM wasn't run in that cell, and its energies at those charges are given the same changes. Any other charge takes the change of the nearest one that was repeated.", "As the Fermi level rises through the gap, the defect's charge goes from 0 to −1, then −2, then −3, then −4. (0/−1) lies 2.62 eV above the valence-band top and 3.91 eV below the conduction-band bottom. (−1/−2) lies 3.00 eV above the valence-band top and 3.53 eV below the conduction-band bottom. (−2/−3) lies 4.76 eV above the valence-band top and 1.77 eV below the conduction-band bottom. (−3/−4) lies 6.13 eV above the valence-band top and 0.40 eV below the conduction-band bottom. No positive state was found to be stable in the gap.", "Counting from the valence-band top, the study from r²SCAN's energies, in HSE06's gap of 5.4 eV, has (0/−1) at 2.44 eV; (−1/−2) at 2.54 eV; (−2/−3) at 4.25 eV; (−3/−4) at 4.87 eV. That puts (0/−1) 2.94 eV, (−1/−2) 2.84 eV, (−2/−3) 1.13 eV and (−3/−4) 0.51 eV below HSE06's conduction-band bottom.", "At a charge of −3, with one unpaired electron and 77% of the atoms' spin on one Pd, it has 4 O at 2.09 to 2.27 Å, where Hf had 7 O at 2.05 to 2.26 Å (of which 3 O are now 2.93 to 3.01 Å away), and lies 0.7 Å off the site. At a charge of 0, it has 6 O at 1.91 to 2.14 Å, where Hf had 7 O at 2.05 to 2.26 Å (of which 1 O is now 2.89 Å away), and lies 0.3 Å off the site.", "The defect's own relaxation in DD-RSH-CAM gained 0.07 eV at 0, 0.03 eV at −1, 0.04 eV at −2, 0.06 eV at −3 and 0.06 eV at −4.", "At a charge of −1 the defect can capture an electron from the conduction-band bottom, which frees 3.53 eV. The atoms then move, by 11.4 amu^½ Å in mass-weighted distance, and give 1.93 eV to phonons, so the emission peaks at 1.60 eV. Of that relaxation, 0.33 eV is the correction for the cell's size, mostly for the ions' polarisation beyond it. The motion and its forces are only those within the cell. Any error in DD-RSH-CAM's gap passes into these energies. So this capture's relaxation probably includes a step from one well to another, which one pair of parabolas doesn't describe, and no phonon energy, Huang–Rhys factor, barrier or width is given. This isn't the light of a transition within Pd's own d or f shells, which wasn't calculated. This hybrid's light, as it's calculated here, wasn't checked against measurement.", "Where Pd has a partly filled d or f shell, its levels are less sure, since its starting structures and spins come from semilocal functionals, and a hybrid too can misplace such a shell. No run was made at a positive charge, since the search stops where PBEsol shows no level of the defect's own for more holes, so such a state isn't ruled out."]}, "run_times": ["HSE06 single point, with a search for lower states, in our DFT code, 2 runs (72 atoms): 363 to 518 s each on 8 vCPUs (AMD EPYC).", "HSE06 relaxation, with a search for lower states, in our DFT code, 6 runs (72 atoms): 307 to 1,001 s each on 8 vCPUs (AMD EPYC).", "HSE06 band edges of the host in our DFT code (12 atoms): 26 s on 16 vCPUs (AMD EPYC).", "HSE06 relaxation of the host's own cell in our DFT code (12 atoms): 180 s on 8 vCPUs (Intel Xeon).", "HSE06 band edges of the host in our DFT code (12 atoms): 40 s on 8 vCPUs (AMD EPYC).", "DD-RSH-CAM single point, with a search for lower states, in our DFT code, 2 runs (72 atoms): 559 to 738 s each on 8 vCPUs (AMD EPYC).", "DD-RSH-CAM relaxation, with a search for lower states, in our DFT code, 6 runs (72 atoms): 609 to 1,489 s each on 8 vCPUs (AMD EPYC).", "DD-RSH-CAM band edges of the host in our DFT code (12 atoms): 32 s on 16 vCPUs (AMD EPYC).", "DD-RSH-CAM relaxation of the host's own cell in our DFT code (12 atoms): 278 s on 8 vCPUs (Intel Xeon).", "DD-RSH-CAM band edges of the host in our DFT code (12 atoms): 132 s on 8 vCPUs (AMD EPYC).", "HSE06 single point of a reference in our DFT code, 2 runs (1 to 2 atoms): 21 to 61 s each on 8 vCPUs (AMD EPYC).", "r²SCAN single point, with a search for lower states, in our DFT code, 6 runs (72 atoms): 38 to 338 s each on 8 vCPUs (AMD EPYC, Intel Xeon).", "r²SCAN single point of a reference in our DFT code, 2 runs (1 to 2 atoms): 3 to 7 s each on 8 vCPUs (AMD EPYC).", "G₀W₀ of the host in our DFT code (12 atoms): 14 s on 16 vCPUs (AMD EPYC).", "G₀W₀ of a doped supercell in our DFT code, 3 runs (72 atoms): 55 to 68 s each on 16 vCPUs (AMD EPYC)."]}